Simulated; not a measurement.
{"formula": "ZrNbB4", "space_group": "Immm", "property": "optical response and colour of a metal", "method": {"name": "r²SCAN", "program": "dft", "known_error": "In our tests on 21 metals, its reflectance near 633 nm missed the measured one by 4 percentage points in the median, but by 19 to 28 in copper, TiN and AuAl₂, and in an earlier test by 38 in VN."}, "notes": ["The spectrum is that of independent particles, without local fields or spin–orbit coupling. The free electrons' damping isn't calculated, but taken as 0.1 eV. The transitions between bands are smeared by 0.1 eV, and their lifetimes, which would smooth peaks and dips, are left out.", "A reflectance is a flat surface's at normal incidence, and the colour is that of its mirror reflection in daylight. They and ε are means over polarisations. The film is free-standing and has that mean ε, and the sunlight is AM1.5G. The sphere is far smaller than the wavelength, and a value for a range is a mean over photon energy.", "The lowest plasmon is taken as the first energy at which ε₁ rises through zero with an ε₂ under 2, or under 5 if that zero is sharp. The strongest peak of energy loss can lie far higher. Over 8 eV ε₁ often grazes zero, so the plasmon can be many eV wide, and another zero could have counted. Its energy hasn't been tested against measurement."], "caution": "The crystal's structure or ground state is in some doubt; see the notes after the results.", "values": {"unscreened_plasma_energy_of_free_electrons_eV": 6.73, "least_unscreened_plasma_energy_over_polarisations_eV": 6.32, "polarisation_of_plasmon_and_onset": "along b", "lowest_plasmon_eV": 22.14, "interband_onset_eV": null, "reflectance_percent": {"450 nm": 43, "550 nm": 51, "633 nm": 58, "650 nm": 59}, "permittivity_at_633_nm": {"ε1": -5.7, "ε2": 15}, "interband_ε2": {"0.5 eV": 51, "0.75 eV": 38, "1 eV": 28, "1.25 eV": 22, "1.5 eV": 18, "2 eV": 14, "3 eV": 13, "5 eV": 10}, "plasmonic_quality_−ε1/ε2_at_633_nm": 0.39, "colour_CIELAB": {"L*": 77, "a*": 3, "b*": 8, "C*": 9}, "sunlight_absorbed_by_an_opaque_piece_percent": 36, "daylight_through_a_10_nm_film_percent": 32, "width_of_hyperbolic_range_eV": 0.0, "absorption_of_a_small_sphere_in_water_um2_per_um3": {"400 to 700 nm": 19, "700 to 1350 nm": 5.0}, "mean_interband_ε2_from_800_to_2500_nm": 30}, "structure": {"cell": {"a": 3.137, "b": 5.42, "c": 6.866}, "sites": [["Zr", "2a", 0, 0, 0], ["Nb", "2c", 0.5, 0.5, 0], ["B", "8l", 0, 0.3338, 0.2492]], "relaxed_in": "r²SCAN", "starting_structure": "a calculated one from the Open Quantum Materials Database"}, "ground_state": {"method": "r²SCAN", "program": "dft", "energy_above_hull_meV_per_atom": 6, "magnetic_order": "none"}, "notes_on_the_results": {"notes": ["The free electrons' plasma energy is 6.73 eV (6.3 along a, 7.1 along b and 6.7 along c). The plasmon is given for light polarised along b, where the crystal conducts best. That polarisation's ε₁ first rises through zero at 2.44 eV, but with an ε₂ of 12 that is too damped to count as a plasmon. The lowest zero that is sharp, or has little loss, is the plasmon at 22.14 eV.", "For light polarised along b, the ε₂ of the transitions between bands is already over 1 at 0.3 eV, the lowest energy that is looked at, so no onset is given. A clear window, in which it stays under 1 just above the plasmon, is looked for only where the plasmon lies under 5 eV.", "At 633 nm, depending on the polarisation, it reflects 55% along a, 57% along b and 61% along c, a contrast of 6 points.", "The absorption of a small sphere of it in water has no strong, clear peak between 0.5 and 5 eV, but rises to 39 μm² per μm³ by 5 eV. The sphere's plasmon needs ε₁ near −3.5 and a small ε₂.", "From 5.85 eV to 7.46 eV, ε₁ is negative for one polarisation and positive for another, and that is the widest of several such stretches. But to count as hyperbolic it has to be larger in size than ε₂ in both, and no such range is 0.05 eV wide. Within that stretch it comes nearest at 6.88 eV, where ε is 0.28 + 8.3i along a, 1.0 + 8.5i along b and −0.79 + 8.1i along c.", "The remaining notes are on the crystal's structure and ground state.", "The crystal lies 6 meV per atom above another structure of this formula, one from the Materials Project in space group P6/mmm."]}, "run_times": {"this_property": ["r²SCAN single point with independent-particle optics (6 atoms, 1,152 k-points, 52 bands, k·p interpolation between the k-points): 66 s on 4 vCPUs (Intel Xeon)."]}}